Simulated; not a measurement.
{"formula": "LaCoNiGe2", "space_group": "I-4m2", "property": "magnetic ground state among collinear orders", "method": {"name": "r²SCAN", "program": "dft", "known_error": "On metals of V to Ni other than oxides and halides in our tests, it told rightly whether a magnet has a net moment or is an antiferromagnet in 82 of 96, made strong magnets' net moments 14% too large on average, and gave moments to 13 of 22 that have no magnetic order. Its competing phases and elements may have used one too. Put on one zero, their energies agreed within 0.13 meV per atom in nine of ten, but about one magnetic run in fifty ended in another state."}, "notes": ["The moments are spins alone, and a site's is that within a sphere whose radius is about 0.4 of its atom's shortest bond.", "Moments that are too large can reverse the polarisation's sign, as they do in iron.", "r²SCAN puts the magnetic metals Cr, Fe and Co too low in energy beside many of their compounds, so one that has been made can seem unstable, most of all where that element is among its competing phases.", "In our tests r²SCAN made most magnetic metals' net moments too large, a few by over half. A weak moment can be several times too large, and even a large one may not be real."], "caution": "Some of these results are doubtful; see the notes after them.", "values": {"magnetic_order": "ferromagnetic", "kind_of_order_is_decided_in_this_method": true, "net_moment_μB_per_formula_unit": 1.66, "magnetisation_T": 0.22, "site_moments_μB": {"Co": 1.4, "Ni": 0.3}, "spin_polarisation_at_fermi_level_percent": -1, "list_of_orders": [{"order": "parallel spins", "energy_meV_per_magnetic_atom": 0}, {"order": "spins opposed in all of the Co–Co pairs at 4.17 Å and half at 5.81 Å", "energy_meV_per_magnetic_atom": 3.2}, {"order": "spins opposed in none of the Co–Co pairs at 4.17 Å and half at 5.81 Å", "energy_meV_per_magnetic_atom": 9.0}, {"order": "spins opposed in none of the Co–Co pairs at 4.17 Å and all at 5.81 Å", "energy_meV_per_magnetic_atom": 15.5}]}, "structure": {"cell": {"a": 4.168, "c": 10.008}, "sites": [["La", "2a", 0, 0, 0], ["Co", "2c", 0, 0.5, 0.25], ["Ni", "2d", 0, 0.5, 0.75], ["Ge", "4e", 0, 0, 0.3645]], "relaxed_in": "r²SCAN", "starting_structure": "a calculated one from the Alexandria database"}, "ground_state": {"method": "r²SCAN", "program": "dft", "energy_above_hull_meV_per_atom": 6}, "notes_on_the_results": {"notes": ["By their coarse meshes of k-points, the list's energies can be several meV off.", "The polarisation is averaged over about 0.1 eV, and is negative since it favours the minority spin.", "This is the lowest state found from six collinear starts. The list's distances and energies, per Co, are from rougher runs with fewer k-points, on the structure relaxed from parallel spins. With the two compared states relaxed and with the full k-points, the best other state lies 8.3 meV per Co higher. The list leaves out further states, from +90 up."]}}